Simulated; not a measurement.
{"formula": "Ba3Ti2O6", "space_group": "I4/mmm", "property": "magnetic ground state among collinear orders", "method": {"name": "r²SCAN+U (U = 1.4 eV on Ti)", "program": "dft", "known_error": "On oxides and halides with a U in our tests, it told rightly whether a magnet has a net moment or is an antiferromagnet in 158 of 184, missed measured ordered moments by 0.3 μB on average, and gave an order to 10 of 11 that really have none. Its competing phases and elements may have used any of our builds. Put on one zero, their energies agreed within 0.13 meV per atom in nine of ten, but about one magnetic run in fifty ended in another state."}, "notes": ["The moments are spins alone, and a site's is that within a sphere whose radius is about 0.4 of its atom's shortest bond.", "A label such as Ba1 counts that element's sites, in the structure's order.", "The polarisation is averaged over about 0.1 eV.", "A U can give moments to a compound with one d electron that really has none, as it does the metal SrVO₃, and VO₂, whose ions really pair."], "caution": "Some of these results are doubtful; see the notes after them.", "values": {"magnetic_order": "ferromagnetic", "kind_of_order_is_decided_in_this_method": false, "net_moment_μB_per_formula_unit": 1.38, "magnetisation_T": 0.092, "site_moments_μB": {"Ba1": 0.03, "Ti": 0.33}, "spin_polarisation_at_fermi_level_percent": 38, "list_of_orders": [{"order": "spins opposed in none of the Ti–Ti pairs at 4.01 Å, none at 4.34 Å and all at 7.05 Å", "energy_meV_per_magnetic_atom": -0.1}, {"order": "parallel spins", "energy_meV_per_magnetic_atom": 0}, {"order": "spins opposed in half of the Ti–Ti pairs at 4.01 Å, none at 4.34 Å and half at 7.05 Å", "energy_meV_per_magnetic_atom": 1.8}, {"order": "spins opposed in none of the Ti–Ti pairs at 4.01 Å, all at 4.34 Å and none at 7.05 Å", "energy_meV_per_magnetic_atom": 17.0}]}, "structure": {"cell": {"a": 4.019, "c": 21.571}, "sites": [["Ba", "2a", 0, 0, 0], ["Ba", "4e", 0, 0, 0.1819], ["Ti", "4e", 0, 0, 0.3992], ["O", "4e", 0, 0, 0.3107], ["O", "8g", 0, 0.5, 0.0922]], "relaxed_in": "r²SCAN+U (U = 1.4 eV on Ti)", "starting_structure": "a calculated one from the Alexandria database"}, "ground_state": {"method": "r²SCAN+U", "program": "dft", "energy_above_hull_meV_per_atom": 58}, "notes_on_the_results": {"notes": ["By their coarse meshes of k-points, the list's energies can be several meV off.", "In r²SCAN the crystal comes out with no moments instead.", "The lowest calculated mixture of competing phases rests on the fitted energy of Ti, with which that metal's compounds are usually off by 0.1 eV for each of its atoms, and seldom by over 0.3. Alloys and other metal-rich compounds of Ti are left out in r²SCAN+U, and one of them might lower the mixture.", "The magnetic order is undecided, since the lowest states are too close to rank with confidence. The values are for one of them. The pairs that O bridges at over 140° are Ti–O–Ti at 4.02 Å (169°).", "This is the lowest state found from nine collinear starts. The list's distances and energies, per Ti, are from rougher runs with fewer k-points, on the structure relaxed from parallel spins. The differences below zero are too small for those runs to tell, and the lowest had no final run. The list leaves out further states, from +17.4 up.", "The electrons with a U may settle in several states, and this is the lowest that a search found in this cell.", "The crystal comes out as a metal with its U, which suits insulators: a U favours moments, and an order of charges or orbitals that would open a gap can be missed."]}}